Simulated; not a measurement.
{"formula": "Ni2VBO6", "space_group": "Pnma", "property": "a calculation that gave no result", "of": {"calculation": "magnetocrystalline anisotropy", "settings": {"functional": "r2SCAN", "self-consistent": false}}, "method": {"name": "magnetocrystalline anisotropy, for the crystal as relaxed in r²SCAN+U (U = 2.4 eV on Ni and 1 eV on V)", "program": "dft"}, "notes": ["The remaining notes are on the crystal's structure and ground state.", "In our tests on oxides of divalent Mn or Ni, the gap in r²SCAN with a U was mostly too narrow, by up to 1.8 eV.", "r²SCAN+U can choose the wrong magnetic order, or give one to a crystal that really has none."], "structure": {"cell": {"a": 9.746, "b": 8.52, "c": 4.401}, "sites": [["Ni", "8d", 0.1347, 0.0708, 0.0165], ["V", "4c", 0.4185, 0.25, 0.0309], ["B", "4c", 0.2283, 0.25, 0.588], ["O", "4c", 0.0786, 0.25, 0.7133], ["O", "4c", 0.228, 0.25, 0.2634], ["O", "8d", 0.0401, 0.5921, 0.7442], ["O", "8d", 0.2039, 0.6159, 0.2417]], "relaxed_in": "r²SCAN+U (U = 2.4 eV on Ni and 1 eV on V)", "starting_structure": "a guess, made by putting other elements into another crystal's structure, and relaxing or resizing it with learned potentials"}, "ground_state": {"method": "r²SCAN+U", "program": "dft", "energy_above_hull_meV_per_atom": 6, "magnetic_order": "antiferromagnetic"}, "notes_on_the_results": {"notes": ["The anisotropy is not settled, since the spins' response to spin–orbit coupling comes out unstable. An unstable response may be the method's fault, or the calculated collinear order may be no minimum."]}, "run_times": {"this_calculation": ["r²SCAN single point with force-theorem magnetic anisotropy, stopped by an error, 3 runs (40 atoms, 45 k-points, spin-polarised): 84 s to 3.8 min each on 16 vCPUs (AMD EPYC), summing to 6.8 min."]}}